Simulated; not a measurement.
{"material": "amorphous SiO₂/largely crystalline HfO₂ with an oxide layer of 75% Eu and 25% Rb", "family": "dipole layers between amorphous silica and largely crystalline hafnia", "design": {"dopant": "Rb", "codopant": "Eu", "share": 75}, "added_cations_1e14_per_cm2": {"Eu": 5.44, "Rb": 1.81}, "method": "Learned potentials made this structure. NEP89 quenched the two films, and PET-MAD relaxed them, and then, with every mass set to 25 u, melted the middle of the stack at 5000 K, held it at 3200 K for 4.5 ps, cooled it to 1400 K in 9 ps and then to 100 K, and relaxed it. r²SCAN in VASP at 420 eV (PAW, Γ point, dipole correction) then relaxed it for up to 12 steps, towards 0.12 eV/Å. Atoms tagged 0 stayed where the potentials put them, and those tagged 2 moved as one body. A threshold shift is the vacuum step of a blank, which is the same stack with a layer of HfO₂, less this stack's. The learned potential is poor for open 4f shells, so it melted Y in place of Eu, and only the DFT relaxation tells the two apart. There Eu is trivalent, with its 4f electrons held in the core, so their levels are left out of the gap. Our DFT code has no PAW file of Eu, Gd or Yb with 4f in the core, so VASP calculated these cells. The undoped ones are our DFT code's.", "check_against_measurements": "This method missed its check: for six elements, differences between mean shifts were 0.32 V off, where 0.25 was allowed and predicting no change gives 0.44. That supports a large change's direction, and not its size. The other quantities are unchecked. No measured shift was compared for Eu. No measured shift was compared for Rb.", "limits": "There is no silicon channel, gate metal or fixed charge, and the layer was put at the interface by hand. The potentials have no explicit long-range electrostatics. PET-MAD's energies favour large dipoles more than r²SCAN's do, so it probably exaggerates differences between layers. The slab's free faces can set its gap. The melt's height is fixed by an assumed volume for each oxide, which the added thickness mostly repeats.", "note": "This is one small glass. Its step scatters from glass to glass by 0.6 to 1.2 V, depending on the layer, so only the mean of many is a prediction. A state's shares are of its weight inside VASP's PAW spheres, and another division would give other shares.", "zero_of_the_shifts": "The blank only adds HfO₂ to HfO₂, which should shift nothing, yet its vacuum step lies 0.26 ± 0.05 V from that of the stack with no layer, for an unknown cause. So the zero of these shifts is unsure by about that much, and those from the blank were mostly more negative than the measured ones.", "threshold_shift_of_all_cells_V": {"mean": -0.809, "standard_error": 0.083, "cells": 127, "mean_from_the_stack_with_no_layer": -0.547}, "r2SCAN": {"vacuum_step_hafnia_less_silica_eV": 0.273, "slab_gap_eV": 3.554, "highest_filled_state_shares": {"O": 0.89, "Si": 0.0, "Hf": 0.07, "Rb": 0.0, "Eu": 0.04}, "lowest_empty_state_shares": {"O": 0.58, "Si": 0.25, "Hf": 0.06, "Rb": 0.03, "Eu": 0.08}, "threshold_shift_V": -1.363, "largest_force_left_eV_per_angstrom": 0.148, "dopants": {"Eu": {"effective_coordination_number": 5.22, "oxygen_bond_angstrom": 2.293, "share_of_its_oxygens_on_Si": 0.16, "share_of_its_oxygens_on_Hf": 0.87}, "Rb": {"effective_coordination_number": 6.11, "oxygen_bond_angstrom": 3.105, "share_of_its_oxygens_on_Si": 0.57, "share_of_its_oxygens_on_Hf": 0.57}}, "Si_O_Si_bridges": 43, "oxygens_on_one_Si": 10, "O_O_bonds": 0}, "structure_from_the_learned_potentials": {"cell_angstrom": [10.5, 10.5, 29.0], "elements": "O O O Si O O Si Si O O O O O O Si O O Si Si O O O Si O O Si Si Si Si O O O Si Si O O O O O O O O O Si O Si O O O O O O Si Si Si O Si O Si O Si O O Si O Si Si O O O O O O O Hf Hf O O O Hf O O O Hf O Hf Hf O O O O Hf O Hf O O Hf O Hf O Hf O O Hf O Hf O O O O O O Hf O O O O Hf Hf Hf O O O O O Hf O Hf O O O Hf Hf Hf O O Hf O Hf O O O O O Rb Eu O Eu O Eu Eu O O Eu O O O O Eu O Rb O", "tags": "010101000100110001111001111100000010100001110011001100111000000011110011212111122111122221111111211112222122122221112211222111121211211221221121111111111111111111", "positions_angstrom": [[1.491, 1.993, 8.655], [2.339, 4.304, 10.028], [9.067, 2.102, 5.149], [4.554, 9.139, 11.717], [9.126, 8.83, 7.306], [0.873, 6.624, 14.482], [10.117, 4.784, 8.03], [3.852, 3.66, 6.318], [1.049, 8.034, 7.373], [4.112, 8.335, 10.373], [8.272, 7.332, 5.306], [5.706, 0.946, 7.876], [7.621, 2.161, 9.571], [0.305, 10.214, 8.466], [5.2, 6.271, 6.932], [8.322, 10.027, 5.111], [3.523, 3.583, 7.878], [0.766, 0.797, 9.503], [1.595, 5.532, 13.498], [0.929, 4.098, 13.824], [8.753, 9.262, 11.623], [2.605, 4.09, 5.405], [10.39, 8.672, 8.309], [1.942, 0.155, 10.402], [9.04, 6.844, 12.085], [8.568, 1.936, 10.913], [7.392, 9.942, 11.193], [1.418, 5.614, 10.25], [1.323, 4.971, 5.78], [8.034, 4.657, 5.502], [4.728, 7.453, 5.926], [4.507, 6.543, 8.38], [7.152, 0.854, 8.627], [3.943, 8.838, 6.222], [2.179, 6.879, 9.514], [4.949, 4.838, 6.228], [10.455, 5.101, 9.602], [9.481, 3.463, 7.326], [6.614, 1.457, 5.43], [8.233, 0.871, 7.408], [0.058, 4.29, 5.04], [7.184, 10.054, 9.576], [1.382, 5.801, 11.867], [3.514, 7.707, 8.999], [1.112, 4.947, 7.408], [1.286, 8.006, 5.761], [10.008, 1.27, 10.426], [3.588, 2.211, 10.225], [4.82, 10.1, 5.796], [6.773, 6.34, 7.193], [9.121, 3.038, 11.937], [10.026, 7.954, 9.704], [9.26, 3.594, 5.709], [5.319, 1.043, 6.285], [2.689, 3.017, 9.124], [4.897, 6.654, 15.746], [2.954, 1.097, 11.255], [9.29, 6.03, 7.391], [9.034, 8.709, 5.682], [0.013, 8.662, 5.032], [8.076, 6.075, 6.31], [2.578, 8.879, 5.372], [1.52, 6.485, 5.283], [8.101, 0.973, 5.785], [6.202, 8.998, 11.772], [4.724, 5.585, 14.49], [9.834, 8.044, 11.368], [0.71, 8.527, 12.005], [3.565, 8.89, 7.801], [4.25, 2.17, 5.889], [4.258, 0.232, 11.611], [7.567, 0.95, 11.764], [6.872, 5.358, 23.261], [3.095, 4.038, 20.048], [4.16, 5.595, 23.361], [6.565, 7.233, 17.149], [4.609, 0.875, 14.982], [3.306, 9.474, 21.283], [6.548, 5.393, 17.864], [4.276, 1.692, 23.4], [8.184, 0.243, 23.403], [10.311, 10.042, 19.947], [7.661, 7.622, 18.803], [10.116, 7.299, 16.347], [0.943, 3.165, 19.169], [6.941, 7.285, 22.575], [1.378, 3.551, 21.792], [5.238, 7.308, 23.794], [10.458, 3.475, 23.38], [0.411, 0.711, 17.539], [6.534, 3.879, 19.913], [4.681, 5.089, 19.087], [10.298, 9.002, 15.142], [0.235, 2.456, 13.074], [8.303, 1.379, 20.975], [4.836, 3.355, 18.096], [9.534, 9.065, 23.196], [4.853, 7.173, 18.748], [3.42, 7.55, 17.166], [9.666, 8.824, 17.672], [3.024, 2.259, 18.896], [8.0, 8.043, 23.968], [8.287, 6.168, 21.43], [9.15, 5.094, 22.955], [5.667, 1.941, 21.968], [6.704, 1.879, 18.775], [2.69, 2.101, 22.319], [4.87, 5.382, 21.546], [1.993, 0.68, 19.745], [2.306, 5.007, 22.798], [2.955, 10.484, 23.56], [8.459, 8.998, 21.486], [6.362, 3.863, 21.813], [8.109, 6.954, 15.753], [3.18, 5.55, 17.752], [8.635, 3.078, 18.754], [10.233, 6.754, 23.441], [4.149, 8.922, 23.03], [4.907, 9.487, 15.045], [10.033, 1.714, 19.268], [4.607, 3.642, 23.875], [5.468, 0.002, 23.521], [7.995, 3.282, 22.859], [1.612, 6.995, 20.139], [3.019, 9.225, 18.237], [8.469, 9.366, 19.4], [8.397, 0.59, 18.225], [9.361, 1.787, 22.738], [9.844, 5.735, 17.701], [0.182, 0.337, 23.348], [1.362, 7.522, 17.372], [4.68, 2.47, 16.171], [6.804, 0.102, 21.895], [1.086, 9.57, 18.45], [6.534, 1.868, 16.828], [2.853, 7.335, 23.256], [1.663, 0.205, 21.827], [5.872, 5.99, 13.414], [1.27, 6.812, 22.049], [5.775, 8.756, 21.627], [0.279, 1.86, 21.29], [0.041, 5.041, 21.276], [0.812, 8.781, 22.164], [6.692, 10.33, 19.804], [8.206, 3.938, 15.788], [4.673, 9.402, 19.559], [2.01, 1.674, 12.438], [7.511, 7.442, 13.557], [4.945, 4.066, 15.015], [1.585, 8.682, 13.919], [8.299, 5.301, 19.227], [3.957, 8.708, 13.136], [2.893, 2.148, 16.958], [9.301, 0.165, 16.135], [3.056, 8.686, 15.525], [9.938, 1.571, 14.546], [4.733, 1.164, 19.248], [6.79, 9.171, 14.545], [1.286, 5.396, 18.789], [3.206, 5.636, 13.796], [5.419, 4.606, 10.952], [5.368, 8.917, 16.981]]}, "structure_after_r2SCAN": {"cell_angstrom": [10.5, 10.5, 29.0], "elements": "O O O Si O O Si Si O O O O O O Si O O Si Si O O O Si O O Si Si Si Si O O O Si Si O O O O O O O O O Si O Si O O O O O O Si Si Si O Si O Si O Si O O Si O Si Si O O O O O O O Hf Hf O O O Hf O O O Hf O Hf Hf O O O O Hf O Hf O O Hf O Hf O Hf O O Hf O Hf O O O O O O Hf O O O O Hf Hf Hf O O O O O Hf O Hf O O O Hf Hf Hf O O Hf O Hf O O O O O Rb Eu O Eu O Eu Eu O O Eu O O O O Eu O Rb O", "tags": "010101000100110001111001111100000010100001110011001100111000000011110011212111122111122221111111211112222122122221112211222111121211211221221121111111111111111111", "positions_angstrom": [[1.491, 1.993, 8.655], [2.348, 4.247, 10.025], [9.067, 2.102, 5.149], [4.677, 9.038, 11.652], [9.126, 8.83, 7.306], [0.843, 6.482, 14.353], [10.117, 4.784, 8.03], [3.852, 3.66, 6.318], [1.049, 8.034, 7.373], [4.167, 8.278, 10.322], [8.272, 7.332, 5.306], [5.706, 0.946, 7.876], [7.665, 2.131, 9.58], [0.204, 10.227, 8.55], [5.2, 6.271, 6.932], [8.322, 10.027, 5.111], [3.523, 3.583, 7.878], [0.807, 0.792, 9.534], [1.568, 5.384, 13.404], [0.892, 3.937, 13.714], [8.892, 9.251, 11.473], [2.605, 4.09, 5.405], [10.39, 8.672, 8.309], [2.035, 0.097, 10.31], [9.081, 6.784, 11.955], [8.584, 1.922, 10.95], [7.487, 9.871, 11.122], [1.424, 5.56, 10.219], [1.323, 4.971, 5.78], [8.034, 4.657, 5.502], [4.728, 7.453, 5.926], [4.507, 6.543, 8.38], [7.152, 0.854, 8.627], [3.943, 8.838, 6.222], [2.187, 6.828, 9.484], [4.949, 4.838, 6.228], [10.454, 5.044, 9.592], [9.481, 3.463, 7.326], [6.614, 1.457, 5.43], [8.233, 0.871, 7.408], [0.058, 4.29, 5.04], [7.215, 10.024, 9.518], [1.322, 5.723, 11.805], [3.501, 7.686, 8.99], [1.112, 4.947, 7.408], [1.286, 8.006, 5.761], [10.135, 1.344, 10.566], [3.675, 2.142, 10.144], [4.82, 10.1, 5.796], [6.773, 6.34, 7.193], [9.051, 3.044, 11.978], [10.064, 7.845, 9.629], [9.26, 3.594, 5.709], [5.319, 1.043, 6.285], [2.72, 2.979, 9.124], [4.836, 6.413, 15.497], [3.072, 1.012, 11.181], [9.29, 6.03, 7.391], [9.034, 8.709, 5.682], [0.013, 8.662, 5.032], [8.076, 6.075, 6.31], [2.578, 8.879, 5.372], [1.52, 6.485, 5.283], [8.101, 0.973, 5.785], [6.327, 8.891, 11.67], [4.719, 5.36, 14.234], [9.91, 7.97, 11.282], [0.813, 8.443, 11.865], [3.565, 8.89, 7.801], [4.25, 2.17, 5.889], [4.364, 0.128, 11.52], [7.611, 0.865, 11.74], [6.762, 4.968, 22.903], [2.928, 3.644, 19.682], [4.05, 5.205, 23.003], [6.408, 6.874, 16.971], [4.55, 0.621, 14.64], [3.171, 9.107, 20.953], [6.387, 5.016, 17.592], [4.166, 1.302, 23.043], [8.074, -0.146, 23.045], [10.207, 9.676, 19.59], [7.545, 7.246, 18.56], [9.94, 6.94, 16.078], [0.856, 2.718, 18.624], [6.831, 6.896, 22.217], [1.268, 3.161, 21.434], [5.128, 6.918, 23.436], [10.348, 3.086, 23.022], [0.243, 0.285, 17.128], [6.398, 3.405, 19.557], [4.529, 4.707, 18.754], [9.797, 8.558, 14.718], [0.289, 2.29, 12.89], [8.178, 0.988, 20.643], [4.645, 3.043, 17.718], [9.424, 8.676, 22.838], [4.705, 6.78, 18.407], [3.279, 7.21, 16.848], [9.503, 8.442, 17.356], [2.903, 1.878, 18.47], [7.89, 7.654, 23.61], [8.177, 5.778, 21.072], [9.04, 4.705, 22.597], [5.557, 1.552, 21.61], [6.655, 1.465, 18.462], [2.58, 1.712, 21.961], [4.76, 4.992, 21.188], [1.876, 0.311, 19.35], [2.196, 4.618, 22.44], [2.845, 10.094, 23.202], [8.349, 8.609, 21.128], [6.252, 3.474, 21.455], [7.919, 6.591, 15.562], [3.063, 5.209, 17.378], [8.55, 2.655, 18.397], [10.123, 6.365, 23.083], [4.039, 8.532, 22.672], [4.906, 9.278, 14.902], [9.976, 1.305, 18.863], [4.497, 3.253, 23.517], [5.358, -0.387, 23.163], [7.885, 2.892, 22.501], [1.53, 6.613, 19.795], [2.862, 8.841, 17.907], [8.363, 8.993, 19.09], [8.271, 0.198, 17.908], [9.251, 1.397, 22.38], [9.707, 5.337, 17.287], [0.072, -0.052, 22.99], [1.212, 7.231, 16.989], [4.627, 2.21, 15.838], [6.694, -0.288, 21.537], [0.937, 9.207, 18.072], [6.47, 1.543, 16.492], [2.743, 6.946, 22.898], [1.553, -0.184, 21.469], [5.865, 5.828, 13.178], [1.16, 6.423, 21.691], [5.665, 8.366, 21.27], [0.165, 1.499, 20.903], [-0.065, 4.635, 20.886], [0.702, 8.392, 21.806], [6.602, 9.974, 19.471], [8.078, 3.649, 15.393], [4.561, 9.051, 19.212], [2.125, 1.616, 12.334], [7.547, 7.348, 13.466], [4.962, 3.819, 14.699], [1.344, 8.753, 13.913], [8.198, 4.873, 18.92], [4.18, 8.513, 13.052], [2.834, 1.742, 16.532], [8.807, -0.196, 15.699], [3.031, 8.479, 15.283], [10.042, 1.119, 14.16], [4.647, 0.831, 18.827], [6.916, 9.192, 14.548], [1.157, 4.981, 18.419], [3.185, 5.422, 13.613], [5.563, 4.514, 10.791], [5.318, 8.634, 16.796]]}, "run_times": ["melt and quench of 2 cells with the learned potential PET-MAD, 64 runs (162 atoms): 2,958 to 5,435 s each on 4 vCPUs (AMD EPYC, Intel Xeon).", "r²SCAN relaxation in VASP, 127 runs (162 atoms): 1,085 to 6,194 s each on 16 vCPUs (AMD EPYC, Intel Xeon).", "HSE06 single point in VASP, 4 runs (162 atoms): 1,265 to 1,934 s each on 16 vCPUs (AMD EPYC, Intel Xeon)."]}